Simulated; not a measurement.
{"formula": "Ca2AuAs", "space_group": "Fm-3m", "property": "band gap under pressure", "method": {"name": "r²SCAN, from cells of slightly less and more volume with the shape and atoms relaxed, at 0 K", "program": "dft", "known_error": "In our tests of r²SCAN on nine mostly stiff crystals without moments, the gap's dE/d ln V was on average 1.0 eV from the measured one and its dE/dP 7 meV per GPa, though a soft crystal's error per GPa can be many times that."}, "notes": ["The remaining notes are on the crystal's structure and ground state.", "The ground state's two gaps alone don't show whether spin–orbit coupling has inverted the bands.", "With spin–orbit coupling a gap in r²SCAN is usually too narrow, unless the bands are inverted, so it needn't be nearer the real one than the gap without."], "caution": "Some of these results are doubtful; see the notes after them.", "values": {"gap_slope_with_pressure_meV_per_GPa": -22.1, "gap_slope_with_log_volume_eV": 1.23, "least_direct_gap_slope_with_log_volume_eV": -0.89, "hydrostatic_bulk_modulus_GPa": 55.6}, "structure": {"cell": {"a": 7.224}, "sites": [["Ca", "8c", 0.25, 0.25, 0.25], ["Au", "4a", 0, 0, 0], ["As", "4b", 0.5, 0.5, 0.5]], "relaxed_in": "r²SCAN", "starting_structure": "a calculated one from the Open Quantum Materials Database"}, "ground_state": {"method": "r²SCAN", "program": "dft", "energy_above_hull_meV_per_atom": 57, "band_gap_eV": 0.47, "band_gap_with_spin_orbit_eV": 0.21, "magnetic_order": "none"}, "notes_on_the_results": {"notes": ["With 2% less and more volume (steps of 0.02 in ln V), and the shape and atoms relaxed, the pressure changes by +1.16 and −1.06 GPa, which is a bulk modulus of 55.6 GPa.", "The r²SCAN gap changes by −23 meV when squeezed and by +26 meV when stretched, so dE/d ln V is 1.23 eV and dE/dP is −22.1 meV per GPa.", "The least direct gap changes by +20 meV when squeezed and by −16 meV when stretched, so its dE/d ln V is −0.89 eV and its dE/dP is 16.0 meV per GPa.", "A slope of under 1 eV in the volume is within the method's error, so even its sign is unsure.", "Spin–orbit coupling more than halves the gap in r²SCAN, so these values, which leave it out, may be far off.", "The remaining notes are on the crystal's structure and ground state.", "In r²SCAN, a gap as narrow as this crystal's is often half the real one, or less."]}, "run_times": {"this_property": ["r²SCAN relaxation in a fixed cell, 3 runs (4 atoms, 432 k-points, 1 step): 5 to 8 s each on 4 vCPUs (AMD EPYC), summing to 19 s.", "r²SCAN single point with band energies, 3 runs (4 atoms, bands at 23 k-points): from 5 s (5×5×5 k-mesh) to 6 s (6×6×6 k-mesh) on 4 vCPUs (AMD EPYC), summing to 16 s.", "Together these used 2.3 vCPU-minutes."]}}